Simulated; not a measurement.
{"formula": "BaGd2CuO5", "space_group": "Pnma", "property": "the electronic and static permittivities, Born charges and optical vibrations at Γ", "method": {"name": "the dielectric response, starting from the crystal as relaxed in LDA", "program": "our DFT code", "run_in": "LDA", "as_run": ["Our DFT code calculated the response to a field and the vibrations at Γ by perturbation theory in LDA, for the relaxed crystal, in its magnetic order."], "by_quantity": ["birefringence: LDA, of the electrons alone, at long wavelengths; in size", "refractive index: LDA, of the electrons alone, at long wavelengths"], "in_general": "Perturbation theory gives the electronic permittivity and, except in most magnets, the Born charges. Where it can't take the ground state's functional, another stands in. Harmonic vibrations give the ions' part. Against measurements, r²SCAN's electronic permittivity was typically 5% off (HSE06's 2%), at worst 31% high or 66% low, and the top frequency 3%. Across 120 crystals, r²SCAN's static permittivity was typically 4% off below 20, and 21% above. Our DFT code gives the electrons' response and force constants. A repeat uses VASP. Our own scripts take slopes where runs give only forces or Berry phases, impose symmetry and sum rules, find the modes, and apply Gonze and Lee's formulas.", "caveats": ["In our tests r²SCAN's ε∞ was 7% above measurement in GaAs, but 29% in Cu₂O, whose band edge has d states."]}, "notes": ["Our DFT code calculated the response to a field and the vibrations at Γ by perturbation theory in LDA, for the relaxed crystal, in its magnetic order."], "caution": "Some of these results are doubtful; see the notes after them.", "structure": {"cell": {"a": 12.05, "b": 5.611, "c": 7.084}, "sites": [["Ba", "4c", 0.0948, 0.25, 0.0694], ["Gd", "4c", 0.2107, 0.25, 0.6141], ["Gd", "4c", 0.4251, 0.25, 0.8958], ["Cu", "4c", 0.3399, 0.25, 0.2852], ["O", "4c", 0.4004, 0.25, 0.5764], ["O", "8d", 0.0654, 0.5096, 0.6698], ["O", "8d", 0.227, 0.0065, 0.3521]], "relaxed_in": "LDA", "starting_structure": "a calculated one from the Materials Project"}, "values": {"electronic_permittivity": 9.2, "static_permittivity": 23.5, "refractive_index": 3.033, "birefringence": 1.02, "lowest_optical_vibration_at_Γ_in_cm⁻¹": 62, "highest_vibration_at_Γ_without_the_longitudinal_shift_in_cm⁻¹": 590, "highest_vibration_at_Γ_with_the_longitudinal_shift_in_cm⁻¹": 590}, "notes_on_the_results": {"notes": ["Electronic permittivity ε∞, with the ions held: 11.41 along a, 10.63 along b and 5.56 along c, with a mean of 9.20. Well below the gap and above the vibrations, the mean gives a refractive index of 3.033, and the birefringence is 1.020. In LDA, whose gaps are usually too narrow, the least direct gap is only 0.69 eV, so the index and the figures that follow from it may be too large. In our tests r²SCAN's ε∞ was 7% above measurement in GaAs, but 29% in Cu₂O, whose band edge has d states.", "Born charges in e, as means over directions, with their range over an element's sites: Ba +2.86, Gd +3.90 to +4.20, Cu +1.45, O −2.68 to −2.28.", "Static permittivity, with the ions free and the cell held: 24.6 along a, 25.3 along b and 20.8 along c, with a mean of 23.5. Of the 14.3 that the ions add to the mean, 1.67 comes from the vibration at 261 cm⁻¹ (kinetic energy 63% O, 22% Gd and 14% Cu), 1.54 from that at 200 cm⁻¹ (40% O, 37% Cu and 24% Gd) and 1.38 from that at 92 cm⁻¹ (66% Ba, 19% O and 10% Gd). The lowest vibration that adds 0.1 or more is at 92 cm⁻¹ (81% Ba and 12% Gd), and adds 0.94. The polar vibrations' mean frequency, weighted by what each adds and taken over inverse squares, is 159 cm⁻¹.", "Optical vibrations at Γ, without the longitudinal shift, run from 62 to 590 cm⁻¹, and number 105. The lowest one's kinetic energy is 60% Ba and 31% Gd, and the highest one's 100% O. With the field that a long polar wave brings, the highest frequency in any direction is 590 cm⁻¹."], "on_the_method": {"caveats": ["In LDA, whose gaps are usually too narrow, the least direct gap is only 0.69 eV, so the index and the figures that follow from it may be too large."]}}, "run_times": {"this_calculation": ["Our DFT code, LDA DFPT Γ-point phonons, permittivity and Born charges with their ground state (36 atoms, 80 k-points, 320-point k-mesh for the field's response in a reduced basis, spin-polarised): 2.1 h on 32 vCPUs (AMD EPYC)."]}}